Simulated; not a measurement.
{"formula": "YMg2Zn4", "space_group": "Immm", "property": "Bader charges", "method": {"name": "r²SCAN, with Bader's analysis of the density", "program": "our DFT code", "known_error": "In our tests on over 100 crystals, our DFT code's and VASP's mean charges of an element differed by 0.01 e in the median, and by about 0.3 e at most, in perchlorates, where our DFT code's match a calculation with all the electrons."}, "notes": ["Sites are numbered by element in the order of the structure's list, and are given only where an element's atoms differ by 0.05 e or more.", "A Bader charge is not an oxidation state: in a salt it's usually smaller, and in an alloy it also counts how the atoms share the space.", "Our own script averages the atoms' charges, and gives any maximum of the density on a bond between two like atoms of a non-metal or metalloid to those atoms.", "Electrons between the atoms, as in an electride, count as an atom's unless the density has a maximum there."], "values": {"mean_charges_e": {"Y": 1.6, "Mg": 1.46, "Zn": -1.13}, "charges_of_unlike_sites_e": {"Zn1": -0.9, "Zn2": -1.36}, "mean_basin_volumes_Å3": {"Y": 16.0, "Mg": 7.9, "Zn": 25.4}}, "structure": {"cell": {"a": 3.452, "b": 4.371, "c": 17.672}, "sites": [["Y", "2a", 0, 0, 0], ["Mg", "4j", 0.5, 0, 0.3026], ["Zn", "4i", 0, 0, 0.4282], ["Zn", "4j", 0.5, 0, 0.144]], "relaxed_in": "r²SCAN", "starting_structure": "a calculated one from the Alexandria database"}, "ground_state": {"method": "r²SCAN", "program": "our DFT code", "energy_above_hull_meV_per_atom": 45, "magnetic_order": "none"}, "run_times": {"this_property": ["Our DFT code, r²SCAN single point with Bader charges (7 atoms, 640 k-points): 28 s on 4 vCPUs (AMD EPYC)."]}}